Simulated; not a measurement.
{"title": "Cl• breaking the Ge–Ge dimer bond of (*Ge)₂(*GeF)GeF, on Ge(100)-(2×1), with one F on each dimer atom", "sort": "a radical's attack on a dimer bond", "process": "chemical etching, by neutral molecules or atoms in a vacuum, with no ions, light or solvent", "equation": "(*Ge)₂(*GeF)GeF + Cl(g) → (*Ge)₂GeClF + *GeF•", "notation": "A star marks an atom that is bound to the rest of the solid, a dot a dangling bond, and (g) one molecule or atom in the gas.", "surface": "Ge(100)-(2×1), with one F on each dimer atom. It was made from the H-ended face, with F in place of each H.", "molecules": ["Cl, chlorine atom"], "series": [{"series": "A radical breaks one of a surface atom's bonds (the surface: Ge(100)-(2×1), with one F on each dimer atom; the site: 1; the bond: to *GeF (a dimer bond); the atom's end groups: F; the atom's bonds to the solid: 3; the atom that the radical attacks: the reacting one)", "what_changes": "the etchant", "here": "Cl"}, {"series": "A radical breaks one of a surface atom's bonds (the etchant: Cl; the atom's end groups: F; the atom's bonds to the solid: 3; the atom that the radical attacks: the reacting one; the kind of bond: one to the solid)", "what_changes": "the surface and its site", "here": "Ge(100)-(2×1), with one F on each dimer atom; site 1; (*Ge)₂(*GeF)GeF; bond to *GeF (a dimer bond)"}, {"series": "A radical breaks one of a surface atom's bonds (the etchant: Cl; the surface: Ge(100)-(2×1), with one F on each dimer atom; the site: 1; the atom's end groups at first: F; the atom that the radical attacks: the reacting one; the kind of bond: one to the solid; the earlier steps' gas: F₂)", "what_changes": "the number of earlier steps on that atom", "here": "0, (*Ge)₂(*GeF)GeF, bond to *GeF (a dimer bond)"}], "method": {"slab": "The slab was cut from the bulk crystal, with 7 atomic layers and an H-capped back. The lowest 2 layers and their H are held. For this record DFT relaxed all but the 32 held atoms of the slab's 80 (Ge₅₆H₁₆F₈), in a periodic cell of 11.31 by 11.31 Å at 90° (1.28 nm²) that is 27.5 Å high.", "dft": "Plane-wave PAW DFT, with a cutoff of 570 eV (around which the plane waves fade out), a 2×2 mesh of k-points shifted from Γ by 0.5 and 0.5 of a step, Gaussian smearing of 0.01 eV and a dipole correction. Each gas is one molecule in a box, at the same cutoff. Structures were converged on r²SCAN+rVV10's own forces, to 0.03 eV/Å unless a doubt says otherwise, by our optimiser, in which a learned potential only chooses the next point. Each energy is then a single point with a search for lower electronic states, magnetic ones included. The values in HSE06-D3(BJ), rev-vdW-DF2 and RPBE are such single points on r²SCAN+rVV10's structures, and not those methods' own minima or saddles. RPBE has no dispersion term, so can put a state that dispersion binds, as it does a large adsorbed molecule, far too high.", "search": "Paths were searched with the potential PET-MAD (PET-MAD-S 1.6, learned from r²SCAN without spin), with D3(BJ) added. From 1 choice of reacting atoms it relaxed 96 poses with the bonds half made, tried to climb from 4 of them to saddles, and drove the bonds from 10 other starts, and found 14 paths, repeats included. The lowest paths, if any, were then tried in DFT. A lower path, or another reaction altogether, may exist. Any barrier between the gas and the path's start wasn't searched for in DFT. Beside those counts, a second search from 22 new starts, with another learned potential, offered DFT two further paths. Paths that begin after some other reaction were refused. The lowest product was also sought by a second search, from new starts. Products with no other broken bond were also sought from every side of the bond. DFT's best path from those searches began with the radical already bound, with its top at -1.72 eV from the reactants apart in r²SCAN+rVV10. In a further try DFT led the etchant to the bond along 5 open lines, which PET-MAD had helped to choose. On a line, one of the etchant's atoms was held near points 0.2 Å apart while the rest relaxed roughly, and was then let go. Saddles were sought freely from the humps of any line that ended as asked. Of 5 starts, 3 gave the step's new bonds with no other change, and 2 took the etchant to another atom or bond. The path that is given came from that try.", "clusters": "A value “on a cluster” is the slab's in HSE06-D3(BJ), plus the named method's less HSE06-D3(BJ)'s on H12ClF2Ge9, which is cut from each structure around the reacting atoms, with H on its 12 cut bonds. A gas is its own cluster. Those runs are the DFT code's, all-electron and scalar-relativistic, with the functionals in x2c-TZVPPall with added diffuse functions, and with no counterpoise correction. Whatever the cluster leaves out, such as most of a molecule's binding by dispersion, stays the hybrid's. As a test of the cut, the change from r²SCAN+rVV10 to HSE06-D3(BJ) in the reaction energy differs by 0.08 eV between cluster and slab, or 3% of that value.", "zero_point_terms": "They are harmonic, from the vibrations of 9 atoms at and around the reacting bonds, with all the others held.", "warnings": "The optimiser's points go through the program's interface for dynamics, which can warn of a trajectory's energy whenever the search jumps to an unrelated structure. A real change of electronic state at a given structure shows against its single point, and is then listed as a doubt."}, "known_errors": ["For five abstractions of H from silanes and germane by H or Br atoms in the gas, whose measured activation energies are 0.03 to 0.22 eV, r²SCAN+rVV10 and HSE06-D3(BJ) gave no barrier, and CCSD(T) on r²SCAN+rVV10's paths was 67% too low, so all missed our mark. The highest step of one atom's removal didn't predict the measured activation energies of eight whole etches of Si and SiO₂, and missed our mark. Three of those, all by halogens or their atoms, had a stage for which no path to a stable product was found, and the other five were off by 0.8 eV on average (about 80%).", "In a random 44 steps with a whole barrier, a harder search from another seed moved that by a mean 0.04 eV (3%), and lowered no highest saddle by over 0.05 eV, but in two it found only a barrier 0.3 or 0.5 eV (5 or 48%) higher. Of eight with a partial or stray path, it lowered one by 1.05 eV (75% of those barriers' mean). Of 11 with no barrier, it gave a saddle in one. ", "Energies are electronic ones, extrapolated to no smearing, with no zero-point, thermal or entropy terms and no spin–orbit coupling. They hold for this slab and coverage, and the slab's size wasn't varied for this case."], "doubts": ["Semilocal DFT spreads an unpaired electron too widely, which usually lowers a radical's barriers, and can remove them.", "Spin–orbit coupling is left out. It lowers a free halogen atom more than a bound one, so energies from the gas are too low, slightly for Cl and most for I."], "reacting_bonds": {"mechanism_searched": "The radical binds to the reacting Ge atom, and the bond parts. An attack on the bond's other atom is another step.", "site_and_mechanism": "directly", "bonds_to_form": ["Ge49–Cl81"], "bonds_to_break": ["Ge49–Ge52"]}, "outcome": "No barrier was found along this path. DFT followed it to the reacted state. It starts 0.10 eV below the reactants apart, with the gas's nearest atom 3.4 Å from one of the surface's. The etchant was led in along one line, and was let go 2.6 Å from the atom at which it was aimed. From any point to a later one the energy rose by no more than 0.01 eV. On that line the radical first bound to the bond's other atom, and was led on from there. Along another line, on which it was led straight to its own atom, the bond also parted with no barrier. A free etchant may well be drawn to another atom first.", "values": [{"quantity": "barrier from the path's start to its end", "definition": "No saddle was found, in r²SCAN+rVV10. The other methods didn't test that.", "eV": {"r²SCAN+rVV10": 0.0}}, {"quantity": "reaction energy", "definition": "The energy of the path's end less that of the reactants apart. It's negative where the step releases energy. The product is the minimum in which this path ends, and may not be the lowest.", "eV": {"r²SCAN+rVV10": -2.55, "HSE06-D3(BJ)": -2.4, "rev-vdW-DF2": -2.53, "RPBE": -1.87, "ωB97M-V on a cluster": -2.46}, "agreement": "The slab's 3 methods with dispersion agree on the sign, and span 0.15 eV, or 6% of r²SCAN+rVV10's value. RPBE, without dispersion, has the same sign as r²SCAN+rVV10.", "zero_point_term_to_add_eV": {"r²SCAN+rVV10": 0.02}}], "notes": ["A separate search over sites and conformers found no product of this equation alone that lies more than 0.05 eV below this path's."], "states": {"about": "All of these are r²SCAN+rVV10's, unless a key names another method. An atom's number is its place in the cell, and a bonded neighbour is any atom within about 1.3 times the sum of the covalent radii, which at a saddle can be a mere contact. Energies count from the surface before the step, with any arriving gas far away. Bader's charges are left out where their basins were doubtful, and on a slab with covalent bonds between like atoms, where their signs can mislead. Löwdin's are on another scale, and are too positive by the electrons that their orbitals miss, as their mean shows. Atoms' moments are Hirshfeld's. A slab's gap and edges are those of the whole thin slab at its k-points, surface states and underside included, so they aren't the material's own. Those points omit Γ, so they can overstate even the slab's gap, and serve only to compare states. The dipole is the whole cell's, and is positive where its positive end is on top.", "in_order": [{"state": "the surface before the step", "is": "a minimum", "lengths_Å": {"Ge49–Ge52": 2.52}, "bonded_neighbours_Å": {"Ge49": "F73 1.73, Ge41 2.44, Ge42 2.44, Ge52 2.52", "Ge52": "F76 1.73, Ge44 2.44, Ge45 2.44, Ge49 2.52"}, "loewdin_charges_e": {"Ge49": 0.61, "Ge52": 0.61, "mean of all atoms": 0.03}, "gap_eV": {"r²SCAN+rVV10": 1.36, "HSE06-D3(BJ)": 1.78}, "band_edges_from_the_vacuum_eV": {"r²SCAN+rVV10": {"highest_filled": -7.26, "lowest_empty": -5.89}, "HSE06-D3(BJ)": {"highest_filled": -7.58, "lowest_empty": -5.79}}, "dipole_e_Å": -1.73}, {"state": "the arriving gas", "is": "an atom of Cl", "bonded_neighbours_Å": {"Cl81": "none"}, "loewdin_charges_e": {"Cl81": 0.01, "mean of all atoms": 0.01}, "moments_muB": {"molecule": 1.0, "Cl81": 1.0}}, {"state": "the path's start", "is": "no minimum, but the outer end of the line along which the etchant was led", "energy_eV": -0.1, "lengths_Å": {"Ge49–Cl81": 4.62, "Ge49–Ge52": 2.52}}, {"state": "the path's end", "is": "a minimum", "energy_eV": -2.55, "lengths_Å": {"Ge49–Cl81": 2.16, "Ge49–Ge52": 4.28}, "bonded_neighbours_Å": {"Ge49": "F73 1.75, Cl81 2.16, Ge41 2.42, Ge42 2.42", "Ge52": "F76 1.79, Ge45 2.48, Ge44 2.48", "Cl81": "Ge49 2.16"}, "loewdin_charges_e": {"Ge49": 0.82, "Ge52": 0.6, "Cl81": -0.18, "mean of all atoms": 0.03}, "moments_muB": {"cell": 1.0, "Ge52": 0.47}, "gap_eV": {"r²SCAN+rVV10": 0.69, "HSE06-D3(BJ)": 1.05}, "dipole_e_Å": -1.48}]}, "structures": {"about": "Positions in Å of the reacting groups and the atoms that hold them, with the vacuum along +z. The minima and saddles are r²SCAN+rVV10's. The slab is periodic in its plane, so two bonded atoms may be printed a cell apart.", "the path's start": "Ge41 4.30 4.19 14.01; Ge42 7.12 7.02 14.01; Ge44 7.02 1.47 14.01; Ge45 9.85 4.29 14.01; Ge49 6.18 5.13 15.25; Ge52 7.96 3.35 15.25; F73 5.75 5.57 16.87; F76 8.40 2.91 16.87; Cl81 7.72 5.10 19.61", "the path's end": "Ge41 4.23 4.16 13.96; Ge42 7.15 7.08 13.96; Ge44 7.03 1.47 14.01; Ge45 9.85 4.29 14.01; Ge49 5.59 5.72 15.22; Ge52 8.61 2.70 15.46; F73 4.43 6.88 15.83; F76 9.88 1.43 15.45; Cl81 6.50 4.81 16.96"}, "run_times": ["r²SCAN+rVV10 relaxation, with the learned potential PET-MAD choosing the steps, 12 runs (80 to 81 atoms): 45 to 2,625 s each on 16 vCPUs (AMD EPYC, Intel Xeon).", "r²SCAN+rVV10 single point, with a search for lower electronic states, 17 runs (80 to 81 atoms): 99 to 1,614 s each on 16 vCPUs (AMD EPYC, AMD EPYC 9755, Intel Xeon, Intel Xeon 6975P-C, Intel Xeon Platinum 8259CL).", "search for the step's paths with the learned potential PET-MAD and D3(BJ) (81 atoms): 709 s on 16 vCPUs (AMD EPYC).", "starts for a second search with the learned potential PET-MAD and D3(BJ) (81 atoms): 106 s on 8 vCPUs (AMD EPYC).", "searches for saddles and their ends with a learned potential, and not DFT (81 atoms): 38 s on one shared H100.", "single points on a second search's paths with the learned potential PET-MAD and D3(BJ) (81 atoms): 93 s on 4 vCPUs (Intel Xeon).", "r²SCAN+rVV10 relaxation of a molecule in the DFT code, with the learned potential PET-MAD choosing the steps (1 atoms): 77 s on 8 vCPUs (AMD EPYC).", "r²SCAN+rVV10 single point of a molecule in the DFT code, with a search for lower electronic states (1 atoms): 131 s on 8 vCPUs (AMD EPYC).", "r²SCAN+rVV10 search for saddles and their ends in the DFT code, with the learned potential PET-MAD choosing the steps (81 atoms): 9,495 s on 16 vCPUs (Intel Xeon).", "search for the lowest product with the learned potential PET-MAD and D3(BJ) (81 atoms): 134 s on 16 vCPUs (AMD EPYC).", "first guesses at the step's saddles with the learned potential PET-MAD and D3(BJ) (81 atoms): 101 s on 16 vCPUs (AMD EPYC).", "relaxations with a learned potential, and not DFT (81 atoms): 27 s on one shared H100.", "checks of the proposed structures with the learned potential PET-MAD and D3(BJ) (81 atoms): 27 s on 8 vCPUs (AMD EPYC).", "rev-vdW-DF2 single point of a molecule in the DFT code, with a search for lower electronic states (1 atoms): 84 s on 8 vCPUs (AMD EPYC).", "RPBE single point of a molecule in the DFT code, with a search for lower electronic states (1 atoms): 26 s on 8 vCPUs (AMD EPYC).", "HSE06-D3(BJ) single point of a molecule in the DFT code, with a search for lower electronic states (1 atoms): 34 s on 8 vCPUs (AMD EPYC).", "rev-vdW-DF2 single point, with a search for lower electronic states, 3 runs (80 to 81 atoms): 166 to 587 s each on 16 vCPUs (AMD EPYC, Intel Xeon).", "RPBE single point, with a search for lower electronic states, 3 runs (80 to 81 atoms): 113 to 285 s each on 16 vCPUs (Intel Xeon, Intel Xeon 6975P-C).", "HSE06-D3(BJ) single point, with a search for lower electronic states, 3 runs (80 to 81 atoms): 24 to 39 s each on one H100.", "rev-vdW-DF2 single points on 3 structures in the DFT code, with a search for lower electronic states (81 atoms): 817 s on 16 vCPUs (AMD EPYC 9755).", "RPBE single points on 3 structures in the DFT code, with a search for lower electronic states (81 atoms): 586 s on 16 vCPUs (Intel Xeon 6975P-C).", "HSE06-D3(BJ) single points on 3 structures in the DFT code, with a search for lower electronic states (81 atoms): 98 s on one H100.", "r²SCAN+rVV10 force constants by finite differences in the DFT code, 6 runs (80 to 81 atoms): 762 to 3,521 s each on 16 vCPUs (AMD EPYC, AMD EPYC 9755, Intel Xeon).", "r²SCAN+rVV10 force constants by finite differences in the DFT code (1 atoms): 99 s on 8 vCPUs (AMD EPYC).", "search for open lines to the bond with the learned potential PET-MAD and D3(BJ) (81 atoms): 822 s on 16 vCPUs (AMD EPYC).", "r²SCAN+rVV10 search for a direct attack in the DFT code, with the learned potential PET-MAD choosing the steps, 5 runs (81 atoms): 2,944 to 8,700 s each on 16 vCPUs (AMD EPYC, Intel Xeon).", "search for an intact product with the learned potential PET-MAD and D3(BJ) (81 atoms): 248 s on 16 vCPUs (Intel Xeon).", "single points of a molecule or a capped cluster in HSE06-D3(BJ), ωB97M-V, r²SCAN+rVV10, in a triple-zeta basis, in the DFT code, 2 runs (23 to 24 atoms): 38 to 109 s each on 16 vCPUs (Intel Xeon, Intel Xeon Platinum 8259CL).", "single points of a molecule or a capped cluster in HSE06-D3(BJ), ωB97M-V, r²SCAN+rVV10, in a triple-zeta basis, in the DFT code (1 atoms): 4 s on 8 vCPUs (AMD EPYC)."]}